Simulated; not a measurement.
{"formula": "CaFe6As4", "space_group": "P-6m2", "property": "electric field gradients and quadrupole couplings", "method": {"name": "r²SCAN", "program": "dft", "known_error": "In our tests on 74 crystals, none a known magnet or with a U, 83 quadrupole couplings lay typically 10% from the measured ones, but small ones can be far off, and in four salts with nearly degenerate d orbitals Fe's Mössbauer splittings were mostly 1.6 to 3 times too large."}, "notes": ["The gradients are for atoms at rest. Vzz is the tensor's principal value of largest size. A coupling is the size of eQVzz/h, for the isotope's tabulated quadrupole moment Q (Stone, IAEA, INDC(NDS)-0833, 2021). A site's number counts its element's sites in the structure's order.", "The remaining notes are on the crystal's structure and ground state.", "r²SCAN puts the magnetic metals Cr, Fe and Co too low in energy beside many of their compounds, so one that has been made can seem unstable, most of all where that element is among its competing phases.", "r²SCAN can give a metal moments that are too large, or that the real one lacks, and can choose the wrong order."], "caution": "Some of these results are doubtful; see the notes after them.", "structure": {"cell": {"a": 7.041, "c": 3.886}, "sites": [["Ca", "1a", 0, 0, 0], ["Fe", "3j", 0.5494, 0.4506, 0], ["Fe", "3k", 0.2129, 0.7871, 0.5], ["As", "1c", "1/3", "2/3", 0], ["As", "3k", 0.8205, 0.1795, 0.5]], "relaxed_in": "r²SCAN", "starting_structure": "a calculated one from the Alexandria database"}, "values": {"sites": {"Ca": {"Vzz_1e21_V_per_m2": -1.75, "asymmetry": 0.07, "isotope": "43Ca", "quadrupole_coupling_size_MHz": 1.73, "highest_NQR_line_MHz": 0.37}, "Fe1": {"Vzz_1e21_V_per_m2": -2.91, "asymmetry": 0.16}, "Fe2": {"Vzz_1e21_V_per_m2": 2.74, "asymmetry": 0.46}, "As1": {"Vzz_1e21_V_per_m2": -5.5, "asymmetry": 0.13, "Vzz_axis": "at 28° to its shortest bond (to Fe)", "isotope": "75As", "quadrupole_coupling_size_MHz": 41.3, "highest_NQR_line_MHz": 20.7}, "As2": {"Vzz_1e21_V_per_m2": -2.91, "asymmetry": 0.39, "isotope": "75As", "quadrupole_coupling_size_MHz": 21.9, "highest_NQR_line_MHz": 11.2}}}, "ground_state": {"method": "r²SCAN", "program": "dft", "energy_above_hull_meV_per_atom": 100, "magnetic_order": "antiferromagnetic"}, "notes_on_the_results": {"notes": ["By Löwdin's projections, As1's p orbital along the axis of Vzz holds 1.38 electrons, and the two across it 1.37 each on average; As2's p orbital along the axis of Vzz holds 1.38 electrons, and the two across it 1.33 each on average. These counts move charge from anions to cations, so they compare only between sites with like neighbours, and to about 0.03 electron. In our tests an imbalance of under 0.2 electron followed the gradient poorly.", "At Ca, Fe1 and Fe2, a coarser mesh of k-points may change the gradient by up to a quarter, or by 0.04 × 10²¹ V/m² where it is small.", "The gradients are those of the magnetic state, whose order, uneven filling of the orbitals or slight distortion can give a site a gradient or an asymmetry that the structure's symmetry forbids. Where it makes a site's atoms differ, the largest is given. Vzz runs from −2.91 to −1.26 at As2, from −2.91 to −2.47 at Fe1 and from +2.63 to +2.74 at Fe2. An NQR line leaves out the hyperfine field of that order, which would split it.", "The remaining notes are on the crystal's structure and ground state.", "In its magnetic order, a distortion strains the crystal by up to 0.5% and shifts atoms by up to 0.04 Å, which is averaged out in the structure that is given."]}, "run_times": {"this_property": ["r²SCAN single point with electric field gradients, 2 runs (22 atoms, spin-polarised): 5.8 min (256 k-points) and 14 min (600 k-points) on 16 vCPUs (Intel Xeon).", "r²SCAN single point (22 atoms, 256 k-points, spin-polarised): 7.1 min on 16 vCPUs (Intel Xeon).", "Together these used 7.0 vCPU-hours."]}}